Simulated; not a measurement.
{"formula": "YPd3S4", "space_group": "Pm-3n", "property": "surface energy and work function", "of": {"face": "(1 1 0)", "terminations": ["PdS2, with Pd at 1.18 Å beneath it as cut", "Pd, with YS2 at 1.18 Å beneath it as cut"]}, "method": {"name": "r²SCAN on a slab", "program": "dft", "known_error": "In our r²SCAN tests, work functions were 0.2 eV too low on average and up to 0.7 (37 faces of 16 crystals), and five elements' mean surface energies within 21% of measurement; compounds' are untested."}, "notes": ["The surface stress is rough: in our test on one face of a metal, it went from 0.8 to 1.9 N/m with the mesh and the thickness.", "The cut breaks 9.5 Pd–S (2.36 Å) and 6.4 Y–S (2.89 Å) bonds per nm², for the two new faces together.", "The slab's two sides differ, so its energy and stress are their means, and any pair of numbers is in the order of the terminations.", "The slab is bare and stoichiometric. A learned potential (PET-OMat) chose its cut and starting positions, from which r²SCAN relaxed it, with its middle held. A reconstruction may have been missed, and no other thickness was tried."], "structure": {"cell": {"a": 6.672}, "sites": [["Y", "2a", 0, 0, 0], ["Pd", "6c", 0.25, 0, 0.5], ["S", "8e", 0.25, 0.25, 0.25]], "relaxed_in": "r²SCAN", "starting_structure": "a calculated one from the Materials Project", "slab": {"atoms": 48, "thickness_A": 14.2, "surface_cell": {"a": 6.67, "b": 9.44, "gamma": 90.0}}}, "values": {"mean_surface_energy_J_per_m2": 0.96, "work_function_eV": [5.75, 4.12], "mean_tensile_surface_stress_averaged_over_directions_N_per_m": 1.3, "outer_atoms_move_out_from_slab_middle_A": [{"S": -0.02, "Pd": -0.19}, {"Pd": -0.6}]}, "ground_state": {"method": "r²SCAN", "program": "dft", "energy_above_hull_meV_per_atom": 4, "magnetic_order": "none"}, "notes_on_the_results": {"notes": ["Another cut of this face gives 0.89 J/m², as the mean of its two sides.", "Another cut of this face gives 0.92 J/m²."]}, "run_times": {"this_property": ["The learned potential PET-OMat, first guess at the structure, which DFT may not use (16 atoms): 8 s on 4 vCPUs (Intel Xeon).", "The learned potential PET-OMat, screening and relaxations of candidate slabs, 4 runs (at most 112 atoms): from 97 s (1 face) to 5.7 min (7 faces) on 16 vCPUs, summing to 12 min.", "r²SCAN relaxation in a fixed cell, 6 runs (cell with vacuum): from 44 s (48 atoms, 16 k-points, 5 steps) to 5.2 min (96 atoms, 12 k-points, 5 steps) on 16 vCPUs (Intel Xeon), summing to 18 min.", "r²SCAN single point, 8 runs: from 21 s (16 atoms, 756 k-points) to 3.5 min (64 atoms, 45 k-points, cell with vacuum) on 16 vCPUs, summing to 16 min.", "r²SCAN single point, 2 runs: 3.2 min (16 atoms, 612 k-points) and 8.4 min (32 atoms, 408 k-points) on 4 vCPUs (Intel Xeon).", "Together these used 13 vCPU-hours.", "These runs were for 6 cuts of its faces together."]}}